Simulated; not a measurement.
{"formula": "GaVF3", "space_group": "Pm-3m", "property": "band gap and magnetic moments under pressure", "method": {"name": "r²SCAN+U (U = 1 eV on V), from cells of slightly less and more volume with the shape and atoms relaxed, at 0 K", "program": "dft", "known_error": "In our tests of r²SCAN on nine mostly stiff crystals without moments, the gap's dE/d ln V was on average 1.0 eV from the measured one and its dE/dP 7 meV per GPa, though a soft crystal's error per GPa can be many times that, and those tests say nothing of a magnet's slopes."}, "notes": ["The remaining notes are on the crystal's structure and ground state.", "In our tests on five chlorides and bromides, the gap in r²SCAN with a U was up to 1.5 eV too narrow. We have tested no fluoride, whose gap may be several eV too narrow.", "r²SCAN+U can choose the wrong magnetic order, or give one to a crystal that really has none."], "structure": {"cell": {"a": 4.129}, "sites": [["Ga", "1a", 0, 0, 0], ["V", "1b", 0.5, 0.5, 0.5], ["F", "3c", 0, 0.5, 0.5]], "relaxed_in": "r²SCAN+U (U = 1 eV on V)", "starting_structure": "a calculated one from the Alexandria database"}, "values": {"gap_slope_with_pressure_meV_per_GPa": -28.2, "gap_slope_with_log_volume_eV": 2.27, "least_direct_gap_slope_with_log_volume_eV": 2.27, "log_moment_slope_with_log_volume": 0.1, "hydrostatic_bulk_modulus_GPa": 80.3}, "ground_state": {"method": "r²SCAN+U", "program": "dft", "energy_above_hull_meV_per_atom": 194, "band_gap_eV": 0.87, "magnetic_order": "antiferromagnetic"}, "notes_on_the_results": {"notes": ["With 2% less and more volume (steps of 0.02 in ln V), and the shape and atoms relaxed, in the same magnetic order, the pressure changes by +1.68 and −1.53 GPa, which is a bulk modulus of 80.3 GPa.", "The r²SCAN+U gap changes by −45 meV when squeezed and by +46 meV when stretched, so dE/d ln V is 2.27 eV and dE/dP is −28.2 meV per GPa.", "The gap stays direct, so the least direct gap has nearly the same slope.", "The integral of the spin density's size, which is 0.59 μB per atom, changes by −0.21% when squeezed and by +0.20% when stretched, so d ln m/d ln V is 0.10."]}, "run_times": {"this_property": ["r²SCAN+U relaxation in a fixed cell, 3 runs (10 atoms, 7×7×7 k-mesh, spin-polarised, 1 step): 4 to 5 s each on 16 vCPUs, summing to 13 s.", "r²SCAN+U single point with band energies, 3 runs (10 atoms, 7×7×7 k-mesh, bands at 23 k-points, spin-polarised): 10 to 22 s each on 4 vCPUs (Intel Xeon), summing to 54 s.", "Together these used 7.1 vCPU-minutes."]}}